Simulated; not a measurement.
{"formula": "Sr3Sc2O5Se", "space_group": "P4/mmm", "property": "Bader charges", "method": {"name": "r²SCAN, with Bader's analysis of the density", "program": "our DFT code", "known_error": "In our tests on over 100 crystals, our DFT code's and VASP's mean charges of an element differed by 0.01 e in the median, and by about 0.3 e at most, in perchlorates, where our DFT code's match a calculation with all the electrons."}, "notes": ["Sites are numbered by element in the order of the structure's list, and are given only where an element's atoms differ by 0.05 e or more.", "A Bader charge is not an oxidation state: in a salt it's usually smaller, and in an alloy it also counts how the atoms share the space.", "Our own script averages the atoms' charges, and gives any maximum of the density on a bond between two like atoms of a non-metal or metalloid to those atoms.", "The remaining notes are on the crystal's structure and ground state.", "The gap in r²SCAN is typically 20 to 30% too narrow, by our tests."], "structure": {"cell": {"a": 4.089, "c": 10.923}, "sites": [["Sr", "1a", 0, 0, 0], ["Sr", "2g", 0, 0, 0.3407], ["Sc", "2h", 0.5, 0.5, 0.1806], ["O", "1c", 0.5, 0.5, 0], ["O", "4i", 0, 0.5, 0.2038], ["Se", "1d", 0.5, 0.5, 0.5]], "relaxed_in": "r²SCAN", "starting_structure": "a calculated one, made by putting other elements into a structure from the Materials Project or the Crystallography Open Database and relaxing it with the learned potential PET-OMat"}, "values": {"mean_charges_e": {"Sr": 1.57, "Sc": 2.03, "O": -1.45, "Se": -1.5}, "charges_of_unlike_sites_e": {"Sr1": 1.63, "Sr2": 1.53}, "mean_basin_volumes_Å3": {"Sr": 17.6, "Sc": 8.7, "O": 14.8, "Se": 38.5}}, "ground_state": {"method": "r²SCAN", "program": "our DFT code", "energy_above_hull_meV_per_atom": 27, "magnetic_order": "none"}, "run_times": {"this_property": ["Our DFT code, r²SCAN single point with Bader charges (11 atoms, 196 k-points): 20 s on 4 vCPUs (Intel Xeon)."]}}